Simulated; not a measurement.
{"formula": "Pt2PdAl", "space_group": "Fmmm", "property": "surface energy and work function", "of": {"face": "(0 1 0)", "termination": "half a plane of Pt, with Pt at 0.35 Å beneath it as cut"}, "method": {"name": "r²SCAN on a slab", "program": "dft", "known_error": "In our r²SCAN tests, work functions were 0.2 eV too low on average and up to 0.7 (37 faces of 16 crystals), and five elements' mean surface energies within 21% of measurement; compounds' are untested."}, "notes": ["The surface stress is rough: in our test on one face of a metal, it went from 0.8 to 1.9 N/m with the mesh and the thickness.", "The cut leaves half of one plane on each side, and a face that ends in a whole plane can have very different values.", "The cut breaks 26.3 Pt–Al (2.71 to 3.04 Å), 26.3 Pt–Pd (2.75 to 2.79 Å) and 13.1 Pt–Pt (2.78 Å) bonds per nm², for the two new faces together.", "The slab is bare and stoichiometric. A learned potential (PET-OMat) chose its cut and starting positions, from which r²SCAN relaxed it. A reconstruction may have been missed, and no other thickness was tried.", "The values leave out spin–orbit coupling."], "values": {"surface_energy_J_per_m2": 2.06, "work_function_eV": 5.03, "tensile_surface_stress_averaged_over_directions_N_per_m": 1.2, "outer_atoms_move_out_from_slab_middle_A": {"Pt": -0.29}}, "structure": {"cell": {"a": 7.648, "b": 7.71, "c": 7.958}, "sites": [["Pt", "8f", 0.25, 0.25, 0.25], ["Pt", "8h", 0, 0.2044, 0], ["Pd", "8g", 0.2987, 0, 0], ["Al", "8i", 0, 0, 0.2477]], "relaxed_in": "r²SCAN", "starting_structure": "a calculated one from the Alexandria database", "slab": {"atoms": 24, "thickness_A": 11.6, "surface_cell": {"a": 5.52, "b": 5.52, "gamma": 92.3}}}, "ground_state": {"method": "r²SCAN", "program": "dft", "energy_above_hull_meV_per_atom": 3, "magnetic_order": "none"}, "notes_on_the_results": {"notes": ["Another cut of this face gives 1.93 J/m², as the mean of its two sides."]}, "run_times": {"this_property": ["The learned potential PET-OMat, first guess at the structure, which DFT may not use (8 atoms): 9 s on 4 vCPUs (AMD EPYC).", "The learned potential PET-OMat, screening and relaxations of candidate slabs, 3 runs (at most 112 atoms): from 26 s (1 face) to 3.5 min (12 faces) on 16 vCPUs, summing to 4.8 min.", "r²SCAN relaxation in a fixed cell, 6 runs (24 atoms, 49 k-points, cell with vacuum): from 35 s (4 steps) to 80 s (5 steps) on 16 vCPUs (Intel Xeon), summing to 5.8 min.", "r²SCAN single point, 9 runs: from 21 s (8 atoms, 1,700 k-points) to 65 s (24 atoms, 100 k-points, cell with vacuum) on 16 vCPUs (Intel Xeon), summing to 6.6 min.", "Together these used 4.6 vCPU-hours.", "These runs were for 6 cuts of its faces together."]}}